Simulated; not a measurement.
{"formula": "Nb3V3Pt2", "space_group": "Pmm2", "property": "relaxed structure and formation energy", "method": {"name": "r²SCAN", "program": "dft", "known_error": "On magnetic metals in our tests, it missed measured formation enthalpies by 0.08 eV per atom and volumes by 2% on average. Its competing phases and elements may have used any of our builds. Put on one zero, their energies agreed within 0.13 meV per atom in nine of ten, but about one magnetic run in fifty ended in another state."}, "notes": ["A learned potential took the relaxation's first steps, and DFT finished it. No distortion of lower symmetry was looked for, except any that an order of spins or orbitals brings, so the crystal may be unstable against one.", "The values with spin–orbit coupling rest on a further run, with no atom moved and the spins started along c. All the others leave it out.", "The hull is built from a list of measured and predicted phases of these elements, in the same method. Most of those were relaxed by a learned potential and then loosely by DFT, which in a few left the potential's cell as it was.", "In our tests the cohesive energies of 22 transition metals missed by 0.4 eV per atom on average, and a compound carries its elements' errors in proportion.", "The states at the Fermi level are averaged over about 0.1 eV.", "A label such as Nb1 counts that element's sites, in the structure's order.", "The formation energy is relative to bcc Nb, bcc V and fcc Pt.", "Our list of phases has no other structure of this formula, so none was compared.", "r²SCAN can give a metal moments that are too large, or that the real one lacks, and can choose the wrong order."], "caution": "Some of these results are doubtful; see the notes after them.", "structure": {"cell": {"a": 5.004, "b": 5.053, "c": 4.996}, "sites": [["Nb", "1a", 0, 0, 0], ["Nb", "2h", 0.5, 0.2501, 0.2643], ["V", "1a", 0, 0, 0.5007], ["V", "2f", 0.2487, 0.5, 0.7513], ["Pt", "1b", 0, 0.5, 0.2569], ["Pt", "1c", 0.5, 0, 0.7576]], "relaxed_in": "r²SCAN", "before_relaxation": {"source": "a calculated one from the Open Quantum Materials Database", "space_group": "Pmm2", "cell": {"a": 4.978, "b": 5.074, "c": 4.991}, "sites": [["Nb", "1a", 0, 0, 0], ["Nb", "2h", 0.5, 0.2512, 0.2577], ["V", "1a", 0, 0, 0.5046], ["V", "2f", 0.2488, 0.5, 0.7515], ["Pt", "1b", 0, 0.5, 0.2592], ["Pt", "1c", 0.5, 0, 0.7501]]}}, "values": {"formation_energy_eV_per_atom": -0.442, "energy_above_hull_meV_per_atom": 32, "cohesive_energy_eV_per_atom": 6.03, "band_gap_eV": 0.0, "states_at_fermi_level_per_eV_per_atom": 0.77, "unenhanced_sommerfeld_coefficient_mJ_per_K2_per_mol_of_atoms": 1.82, "density_g_per_cm3": 10.8, "volume_Å3_per_atom": 15.79, "magnetic_order": "ferrimagnetic", "kind_of_order_is_decided_in_this_method": false, "net_moment_μB_per_formula_unit": 0.59, "formation_energy_with_spin_orbit_eV_per_atom": -0.45, "band_gap_with_spin_orbit_eV": 0.0, "states_at_fermi_level_with_spin_orbit_per_eV_per_atom": 0.79, "dimensions_of_bonding": 3, "is_polar": true, "nearest_neighbours_Å": {"Nb–V": 2.49, "V–V": 2.49, "Nb–Nb": 2.53, "Nb–Pt": 2.77, "V–Pt": 2.77}, "neighbours": {"Nb1": "6 V (1 at 2.49, 1 at 2.50 and 4 at 3.08 Å), 4 Pt (2 at 2.78 and 2 at 2.83 Å) and 4 Nb at 3.10 Å", "Nb2": "4 Nb (2 at 2.53 and 2 at 3.10 Å), 4 Pt (1 at 2.77, 2 at 2.80 and 1 at 2.83 Å) and 6 V (2 at 3.02, 2 at 3.04 and 2 at 3.12 Å)", "V1": "6 Nb (1 at 2.49, 1 at 2.50 and 4 at 3.04 Å, the nearest two 180° apart), 4 Pt (2 at 2.80 and 2 at 2.81 Å) and 4 V at 3.08 Å", "V2": "4 V (1 at 2.49, 1 at 2.51 and 2 at 3.08 Å), 4 Pt (1 at 2.77 and 3 at 2.82 Å) and 6 Nb (2 at 3.02, 2 at 3.08 and 2 at 3.12 Å)", "Pt1": "6 V (2 at 2.77, 2 at 2.80 and 2 at 2.82 Å) and 6 Nb (4 at 2.80 and 2 at 2.83 Å) [icosahedron]", "Pt2": "6 Nb (2 at 2.77, 2 at 2.78 and 2 at 2.83 Å) and 6 V (2 at 2.81 and 4 at 2.82 Å) [icosahedron]"}, "lowest_mixture_of_other_formulas": [{"formula": "Nb3Pt", "space_group": "Pm-3n", "share_of_atoms": 0.5, "formation_energy_eV_per_atom": -0.457, "structure_is_from": "the Materials Project"}, {"formula": "V3Pt", "space_group": "Pm-3n", "share_of_atoms": 0.5, "formation_energy_eV_per_atom": -0.492, "structure_is_from": "the Materials Project"}], "energy_above_that_mixture_meV_per_atom": 32}, "notes_on_the_results": {"notes": ["The magnetic order is undecided, since most of the net moment is that of V spins, alone or in chains or layers, on which the other spins' couplings largely cancel, and no order was obtained that differs only in that these alternate."]}, "run_times": {"relaxation_and_ground_state": ["The learned potential PET-OMat, first guess at the structure, which DFT may not use (8 atoms): 10 s on 4 vCPUs (AMD EPYC).", "r²SCAN single point (8 atoms, 96 k-points, spin-polarised): 5.4 min on 4 vCPUs (Intel Xeon).", "r²SCAN single point, 3 runs (16 atoms, 128 k-points, spin-polarised, light settings): 50 to 92 s each on 16 vCPUs (AMD EPYC), summing to 3.7 min.", "r²SCAN relaxation, 4 runs (spin-polarised): from 27 s (8 atoms, 336 k-points, 5 steps) to 53 s (8 atoms, 288 k-points, 5 steps) on 16 vCPUs, summing to 2.3 min.", "r²SCAN single point, 5 runs (8 atoms, light settings): from 21 s (250 k-points) to 58 s (250 k-points, spin-polarised) on 4 vCPUs (Intel Xeon), summing to 3.1 min.", "r²SCAN single point, 13 runs (spin-polarised): from 11 s (16 atoms, 128 k-points, light settings) to 87 s (8 atoms, 686 k-points) on 16 vCPUs, summing to 5.5 min.", "r²SCAN single point with band energies (8 atoms, 686 k-points, bands at 452 k-points, spin-polarised): 43 s on 16 vCPUs (AMD EPYC).", "r²SCAN single point with density of states (8 atoms, 128 k-points, 1,024-point k-mesh for the density of states, spin-polarised): 19 s on 16 vCPUs (AMD EPYC).", "r²SCAN+SOC single point with density of states (8 atoms, 128 k-points, 1,024-point k-mesh for the density of states): 48 s on 16 vCPUs (AMD EPYC).", "Together these used 4.1 vCPU-hours."]}}